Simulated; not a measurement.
{"title": "A matched pair for the selective deposition of Ru: Ru(chd)(CO)₃, with hexyne as the inhibitor, on TiN(100) and on SiO₂", "precursor": "Ru(chd)(CO)₃ [tricarbonyl(1,3-cyclohexadiene)ruthenium]", "inhibitor": "hexyne [3-hexyne]", "co-reactant": "H₂ [hydrogen]", "series": ["Selective deposition: each precursor, after hexyne [3-hexyne], on two surfaces. The first is bare TiN(100), and the second is amorphous SiO₂ with 4.1 OH per nm²", "Selective deposition: Ru(chd)(CO)₃ [tricarbonyl(1,3-cyclohexadiene)ruthenium], after each inhibitor, on two surfaces. The first is bare TiN(100), and the second is amorphous SiO₂ with 4.1 OH per nm²"], "method": "Plane-wave PAW DFT, on periodic slabs. Learned potentials quenched any glass and proposed the poses and paths, and r²SCAN+rVV10 refined the lowest, so it gives the structures, bond lengths and charges. The other functionals' energies are single points on those structures, with hybrids only where the slab has a gap. A lower pose or path may exist, and only a few sorts of first reaction were searched. On a layer those were up to three sorts at what is left of the surface, and one attack on the inhibitor.", "known_errors": "Such calculations failed our test of whether they predict a measured selectivity. A kinetic rule, which we fixed beforehand, turned their energies into a call of growth on one surface, on the other, or with no selectivity. It was right for 22 of 50 published cases (44%), where always saying “no selectivity” is right for 25. Of the 25 selective cases it got 6 and had 3 backwards, and it called 9 of the other 25 selective. Where all the functionals agreed it was right for 19 of 38. On 24 further cases it got 11, as does that same guess. This tests the slabs, the energies and that rule together, and says nothing of any one energy's accuracy. The simpler comparisons of rates that are given here weren't tested themselves, and neither they nor the methods' agreement should be read as a forecast of whether or where a film grows. Each surface is one small, ideal patch, which is taken to stay as it is. A rate is that of the most reactive site that was found, however scarce, so a face with few such sites can seem as reactive as one with many. Steps, grain boundaries, dirt, later reactions, the precursor's decomposition in the gas and the growth of nuclei are left out, so a ratio of first steps' rates isn't a film's selectivity. This method's transition states missed our check against measurements: r²SCAN+rVV10 put 18 of 19, mostly of small molecules on silicon and metals, lower against the gas than experiments do, and was off by 0.38 eV on average (76% of their mean size, or 3.7 decades in a rate at 250 °C), and rev-vdW-DF2 by 0.30 eV (59%). A second check judged r²SCAN+rVV10's mean errors by pass marks that we fixed beforehand. Its measurements are mostly of small molecules, and its desorptions mostly of weakly bound ones, near 200 K. The 55 free-energy barriers to desorption from metals were 22% off, mostly too high, which passes, but is no better than guessing one value for all (rev-vdW-DF2 was 30% off, mostly too low, and misses). Without Au and Ag r²SCAN+rVV10's error is 32%, which would miss. The 31 on bare oxides and graphite were 18% off, which passes (rev-vdW-DF2 was 29% off, and misses). The 20 prefactors of desorption were 1.5 decades off, mostly too high, which only just passes, but is no better than guessing one value for all. The 16 free-energy barriers to a first reaction on metals were 26% off, mostly too low, which misses (rev-vdW-DF2 was 26% off, mostly too low, and misses). The 14 free-energy barriers to a layer's decomposition on metals were 51% off, mostly too high, which misses, and is no better than guessing one value for all (rev-vdW-DF2 was 50% off, and misses). The worst was four times too high, in a perfect layer that left its fragments no free site, and 3 more layers gave no value. The 10 chances that a precursor reacts at a collision were 4.2 decades off, too high in 8, which misses, and is no better than guessing one value for all (rev-vdW-DF2 was 4.0 decades off, too high in 8, and misses). About half of those references are our estimates from the dose that saturates a face, whereas the calculation is for its best site. The 12 chances that H₂ or CH₄ reacts at a collision with a metal were 1.6 decades off, too high in 12, which passes (rev-vdW-DF2 was 1.0 decades off, too high in 10, and passes). The 43 full layers' densities were 27% off, which misses. On metals the outcome was right for 42 of 43 molecules that react on heating, and 18 of 27 that leave whole, which misses. Another 5 of its slowest cases hadn't ended. No rate was checked for a precursor of Mo, Ru or Hf, on a native oxide, or for any precursor on a layer. The SiO₂ slab isn't in its lowest form. The values here count from the slab as it was prepared, unless they say otherwise.", "definitions": "Energies are electronic ones, in eV, with no zero-point term. A binding energy, a top and a reaction energy count from the surface and the molecule apart, and are negative where they lie lower. A reaction's top is its highest saddle, or what stands in for one, and its products may lie higher still. Its barrier is that top above the whole molecule's bound state, as it's given. No barrier was searched between that state and the gas or a path's start, so the desorption barrier is taken as the binding's size. A reaction's values are those of the site where its path was followed, and its product may lie lower at another. A table of the fastest reaction's rates takes each method's own fastest at each temperature. But on a layer each reaction's way in from the gas was followed too, and gives the top where it's the harder step. A layer's loss counts from the intact layer, with any co-reactant apart. It's that of one of the better-held molecules, so a weaker one may go sooner, and the last ones later. A method that has no value for it is given r²SCAN+rVV10's in the fates. Those and the uptakes are a freshly dosed layer's, before any co-reactant. A star marks what is bound to the surface, and ·H a molecule or ligand that has taken up a hydrogen.", "rates": {"about": "Rates are by transition-state theory, from each named method's energies on r²SCAN+rVV10's structures, with a value for each temperature. The spread is the range of the methods' logarithms. rev-vdW-DF2 and optB88-vdW are close kin, so their agreement shows little. Gases are ideal, with their translation, rigid rotation, symmetry number and spin. Calculated vibrations are r²SCAN+rVV10's harmonic ones, of the whole molecule and of the surface's light atoms that it engages. A small imaginary one counts as real, and any under 50 cm⁻¹ is raised to that. Estimated vibrations come from a rule of ours, which turns a gas's rigid motions into soft vibrations and is fitted to calculated ones, so their prefactors are only typical ones. On 919 calculated states, most of them outside that fit, it misses the free energy's thermal part by 12% on average (about 13-fold in a rate at 280 °C), and by far more with bulky ligands, so it's shifted to match a like calculated state where there is one. For a bulky precursor that is bonded or reacting on an insulator's layer, that shift instead comes from fits of ours to how tightly its structure is held, made on about 4,000 calculated states. With each face left out in turn, they miss those states' thermal part by 5% on average (about threefold in a rate at 250 °C). They're less sure in the most crowded states, and at a top that is no saddle. On a conductor's layer the same fits are used, and are less sure, since they were made on insulators. They're corrected there by half of their mean miss on the clean face, for that precursor or else for others. Every site is taken to cover 0.2 nm², to match the calculated one, to ignore its neighbours and to trap each molecule that strikes it while it's empty. Desorption follows from that by detailed balance. “At once” marks a constant over kT/h, about 10¹³ s⁻¹, where this theory fails and no spread is given. A reaction's rate is how fast an unreacted site is converted for good, if that were its only reaction. A product can fall back until its by-product leaves, or until a further step uses it up, which is assumed to take a second. Only the time that a site spends unreacted is counted, so a rate can exceed that step's. A layer's group that leaves as a molecule counts as lost only once it's in the gas. An H atom that splits off an arriving molecule on a metal is assumed not to return. The rate includes the wait for a molecule, so it can't exceed the collisions, and methods that all reach that limit may still differ on the barrier. Tunnelling, other conformers and a weakly bound molecule's free gliding are left out, so the spread isn't the whole error. These are single steps on an ideal face, and not rates of growth.", "celsius": [150, 250, 350], "pressures_Pa": {"precursor": 10, "inhibitor": 100, "co-reactant": 100}}, "surfaces": {"TiN(100)": {"is": "bare TiN(100)", "work_function_eV": {"r²SCAN+rVV10": 2.79}}, "SiO₂": {"is": "amorphous SiO₂ with 4.1 OH per nm²", "note": "This is one patch of 1.5 nm² of one glass, whose sites differ from each other and from other patches'. It has strained small rings, and hollows about 5 Å deep.", "slab's_band_edges_from_the_vacuum_eV": {"r²SCAN+rVV10": {"highest_filled": -8.15, "lowest_empty": -1.93}, "HSE06-D3(BJ)": {"highest_filled": -9.09, "lowest_empty": -1.75}}}}, "precursor_on_the_clean_surfaces": {"SiO₂": {"cell": "1.45 nm², 101 atoms before the gas, 1×1 k-points and 540 eV", "whole_molecule": {"shortest_distances_Å": {"its O to the face's H": 1.79}, "bader_charge_of_the_bound_molecule_e": 0.03, "binding_energy_eV": {"r²SCAN+rVV10": -0.96, "rev-vdW-DF2": -0.81, "optB88-vdW": -1.17, "HSE06-D3(BJ)": -1.04, "ωB97M-V": -0.96, "spread": "0.36 eV (37%)"}, "vibrations": "calculated", "desorption": {"log10_prefactor_per_second_at_250_C": 19.0, "log10_rate_constant_per_second": {"r²SCAN+rVV10": [8.9, 10.8, 12.1], "rev-vdW-DF2": [10.7, 12.3, "at once"], "optB88-vdW": [6.4, 8.8, 10.4], "HSE06-D3(BJ)": [7.9, 10.1, 11.5], "ωB97M-V": [8.9, 10.8, 12.1], "spread": [4.3, 3.5, null]}}}, "fastest_reaction_by_r²SCAN+rVV10_at_250_C": {"equation": "Ru(chd)(CO)₃ → Ru(chd)(CO)₂* + CO", "doubts": ["Some of these results are doubtful; see the notes after them."], "sort": "loss of its CO to the gas", "lengths_at_its_top_Å": {"Ru–C, parting": 3.04, "Ru–O, forming": 2.7}, "reaction_energy_with_the_by_product_in_the_gas_eV": {"r²SCAN+rVV10": 0.91, "rev-vdW-DF2": 0.96, "optB88-vdW": 0.65, "HSE06-D3(BJ)": 0.76, "ωB97M-V": 0.55, "spread": "0.41 eV (45%)"}, "the_same_with_the_product_settled_to_a_lower_form_which_the_rates_do_not_use_eV": {"r²SCAN+rVV10": 0.72, "rev-vdW-DF2": 0.78, "optB88-vdW": 0.41, "HSE06-D3(BJ)": 0.58, "ωB97M-V": 0.39, "spread": "0.39 eV (54%)"}, "desorption_barrier_of_the_by_product_eV": {"r²SCAN+rVV10": 0.13, "rev-vdW-DF2": 0.11, "optB88-vdW": 0.16, "HSE06-D3(BJ)": 0.14, "ωB97M-V": 0.12, "spread": "0.05 eV (38%)"}, "vibrations": "calculated and estimated", "log10_prefactor_per_second_at_250_C": 14.9, "notes_on_the_results": {"doubts": ["Another proposed path, which might be lower, came to nothing in DFT."]}}, "other_reactions": [{"equation": "O–H* + Ru(chd)(CO)₃ → O–Ru(CO)₃(chd·H)*", "doubts": ["Its top is the highest structure on the lowest way through all that DFT's search calculated, and may be no true saddle."], "r²SCAN+rVV10": {"reaction_energy_eV": -0.69}, "notes_on_the_results": {"doubts": ["At 250 °C its product mostly falls back."]}}]}}, "inhibitor_on_the_clean_surfaces": {"TiN(100)": {"cell": "1.16 nm², 104 atoms before the gas, 3×3 k-points and 510 eV", "whole_molecule": {"shortest_distances_Å": {"its C to the face's Ti": 2.04}, "its_most_stretched_bond": "C–C, by 9%", "bader_charge_of_the_bound_molecule_e": -0.81, "binding_energy_eV": {"r²SCAN+rVV10": -1.14, "rev-vdW-DF2": -0.75, "optB88-vdW": -0.95, "spread": "0.39 eV (34%)"}, "vibrations": "calculated", "desorption": {"log10_prefactor_per_second_at_250_C": 17.9, "log10_rate_constant_per_second": {"r²SCAN+rVV10": [4.8, 7.4, 9.0], "rev-vdW-DF2": [9.4, 11.1, 12.2], "optB88-vdW": [7.0, 9.1, 10.5], "spread": [4.6, 3.7, 3.2]}}}, "fastest_reaction_by_r²SCAN+rVV10_at_250_C": {"equation": "hexyne → C₆H₉* + H*, by C–H scission, on the face's metal atoms", "doubts": ["Some of these results are doubtful; see the notes after them."], "sort": "scission of one of its C–H bonds on the face's metal atoms", "lengths_at_its_top_Å": {"C–H, parting": 1.64}, "bader_charge_of_the_gas's_atoms_at_its_end_e": -1.1, "reaction_energy_eV": {"r²SCAN+rVV10": -0.83, "rev-vdW-DF2": -0.46, "optB88-vdW": -0.69, "spread": "0.37 eV (45%)"}, "vibrations": "calculated", "log10_prefactor_per_second_at_250_C": 13.6, "notes_on_the_results": {"doubts": ["By r²SCAN+rVV10 at 250 °C its H could return within a second, so its rate holds only if that H is carried off.", "Its reaction energy is that of a lower form of the product, to which no way was calculated."]}}, "other_reactions": [{"equation": "hexyne → C₆H₁₀*, with new covalent bonds", "r²SCAN+rVV10": {"reaction_energy_eV": -0.85}, "notes_on_the_results": {"doubts": ["At 250 °C its product mostly falls back."]}}, {"equation": "hexyne → C₆H₉* + H*, by C–H scission, with the H going to the face's N", "r²SCAN+rVV10": {"reaction_energy_eV": -0.33}, "notes_on_the_results": {"doubts": ["At 250 °C its product mostly falls back."]}}]}}, "inhibitor_layers": {"TiN(100)": {"form": "a layer of C₆H₉ from hexyne, held by C–Ti bonds (hexyne → C₆H₉* + ½ H₂)", "doubts": ["Some of these results are doubtful; see the notes after them."], "molecules_in_the_cell": 5, "molecules_per_nm2": 2.8, "height_Å": 5.1, "bonds_to_the_face": {"C–Ti": {"for_each_molecule": 2.0, "mean_Å": 2.38}}, "share_of_the_face_hidden_from_above": 0.89, "widest_opening_from_above_Å": 1.5, "widest_opening_with_one_missing_Å": 4.6, "energy_of_adding_the_first_eV": {"r²SCAN+rVV10": -0.92, "rev-vdW-DF2": -0.7, "optB88-vdW": -0.86, "spread": "0.22 eV (24%)"}, "notes_on_the_results": {"doubts": ["The program warned of the cell with 1 molecule (density in vacuum).", "The program warned of the cell with 2 molecules (density in vacuum).", "The program warned of the cell with 3 molecules (density in vacuum).", "The program warned of the cell with 4 molecules (density in vacuum).", "The program warned of the cell with 5 molecules (density in vacuum).", "The program warned of the cell with 6 molecules (density in vacuum).", "The program warned of the layer with a hole (density in vacuum)."]}}, "SiO₂": {"form": "a layer of C₆H₁₁ from hexyne, held by C–O bonds, in place of some of the face's H (hexyne + H* → C₆H₁₁*)", "doubts": ["Some of these results are doubtful; see the notes after them."], "molecules_in_the_cell": 5, "molecules_per_nm2": 3.4, "height_Å": 4.4, "bonds_to_the_face": {"C–O": {"for_each_molecule": 1.0, "mean_Å": 1.39}}, "share_of_the_face_hidden_from_above": 0.94, "widest_opening_from_above_Å": 1.2, "widest_opening_with_one_missing_Å": 4.1, "face's_protons_left_in_the_cell": {"O–H": 1}, "energy_of_adding_the_first_eV": {"r²SCAN+rVV10": -1.68, "rev-vdW-DF2": -1.61, "optB88-vdW": -1.79, "HSE06-D3(BJ)": -1.78, "ωB97M-V": -1.64, "spread": "0.18 eV (11%)"}, "notes_on_the_results": {"doubts": ["By r²SCAN+rVV10 this form wouldn't be taken up in 100 s at 100 Pa and then stay for a second, between 100 and 300 °C, so the layer may not form.", "The layer with a hole lies 0.3 eV above the best packing of as many molecules, and one of its face's atoms is 1.6 Å from its place on the clean face. So the hole may be more reactive than a site that was never filled."]}}}, "precursor_on_a_full_layer": {"TiN(100)": {"cell": "1.78 nm², with 235 atoms in the slab and its layer, 2×2 k-points and a cutoff of 540 eV", "not_searched": ["No attack on the inhibitor was searched, since none of the usual sorts suits it and this precursor.", "The clean face's reaction Ru(chd)(CO)₃ → C₉H₇O₃Ru* + H*, by C–H scission, with the H going to the face's N wasn't searched here.", "The clean face's reaction Ru(chd)(CO)₃ → RuC₉H₈O₃*, with new covalent bonds wasn't searched here.", "The products of scission of one of its C–H bonds on the face's metal atoms didn't keep their bonds as DFT relaxed them."], "whole_molecule": {"shortest_distances_Å": {"its O to the face's Ti": 2.51}, "height_of_its_Ru_above_the_undisturbed_layer's_highest_heavy_atom_Å": 0.5, "bader_charge_of_the_bound_molecule_e": -0.05, "binding_energy_eV": {"r²SCAN+rVV10": -0.58, "rev-vdW-DF2": -0.36, "optB88-vdW": -0.68, "spread": "0.32 eV (55%)"}, "vibrations": "estimated", "desorption": {"log10_rate_constant_per_second": {"r²SCAN+rVV10": [12.8, "at once", "at once"], "rev-vdW-DF2": ["at once", "at once", "at once"], "optB88-vdW": [11.6, 13.0, "at once"]}}}}, "SiO₂": "It wasn't calculated, since this layer isn't shown to stay at any of these temperatures, by any of the methods."}, "precursor_on_a_layer_with_one_molecule_missing": {"TiN(100)": {"cell": "1.78 nm², with 220 atoms in the slab and its layer, 2×2 k-points and a cutoff of 540 eV", "not_searched": ["No attack on the inhibitor was searched, since none of the usual sorts suits it and this precursor.", "The clean face's reaction Ru(chd)(CO)₃ → C₉H₇O₃Ru* + H*, by C–H scission, with the H going to the face's N wasn't searched here.", "The clean face's reaction Ru(chd)(CO)₃ → RuC₉H₈O₃*, with new covalent bonds wasn't searched here.", "The products of scission of one of its C–H bonds on the face's metal atoms didn't keep their bonds as DFT relaxed them."], "whole_molecule": {"shortest_distances_Å": {"its O to the face's Ti": 2.27}, "height_of_its_Ru_above_the_undisturbed_layer's_highest_heavy_atom_Å": 0.1, "bader_charge_of_the_bound_molecule_e": -0.08, "binding_energy_eV": {"r²SCAN+rVV10": -0.93, "rev-vdW-DF2": -0.72, "optB88-vdW": -1.04, "spread": "0.32 eV (34%)"}, "vibrations": "estimated", "desorption": {"log10_prefactor_per_second_at_250_C": 18.5, "log10_rate_constant_per_second": {"r²SCAN+rVV10": [8.3, 10.3, 11.6], "rev-vdW-DF2": [10.8, 12.3, "at once"], "optB88-vdW": [6.9, 9.1, 10.6], "spread": [3.9, 3.2, null]}}}}, "SiO₂": "It wasn't calculated, since this layer isn't shown to stay at any of these temperatures, by any of the methods."}, "comparison": {"about": "These are calculated steps on ideal slabs, and no forecast of whether or where a film grows, even where the methods agree. A rule that we built on such steps called 22 of 50 published cases of selective deposition rightly (44%), where always saying “no selectivity” gets 25. What follows comes from the same states as the rates above. The precursor's uptake is how often an empty site gains it for at least a second. Where the bound molecule stays that long, every collision is assumed to count, less any that a calculated saddle before that state turns back. Otherwise it's the collisions times the chance of its likeliest reaction that leaves its central atom there. It has a range where a product can fall back or carry that atom off, or where the whole molecule, if it ignored its neighbours, would fill most sites but leaves within a second, as the further step that uses that state up takes a second or no time. Where r²SCAN+rVV10 has a by-product leave within that second, its calculated exit is the further step, and gives no range. By our own criterion the inhibitor stays where a lone molecule takes the layer's form within 100 s at 100 Pa, and then can't return to the gas within a second. A form that loses an H to a metal, or an acidic one to a bare metallic nitride's N or a metal's adsorbed O (whose hop to the metal is assumed), stays instead unless it's over 0.2 eV uphill in free energy, with that H adsorbed or gone as H₂ at 0.1 Pa, and always where we lack the H's energy. The layer is then taken to be complete, unless heat removes one of its molecules, or takes one over the top of a scission on a metal (other than a β hydrogen's), within a second, which may only thin it, and the precursor then has no rate. Nor has it where a form that wouldn't last crosses such a top, or loses one of two fragments other than H, sooner than it returns to the gas. Otherwise, where no form stays the surface is taken to be clean, though a few molecules may still break there, and where only another form does, whose layer wasn't calculated, the precursor has no rate. A layer is full by our own cut-off on what a further molecule gains, and a missing molecule's site is as it was before the inhibitor came. Further bonds, cross-links and reactions of a molecule's leftover ligands are left out, and only a few sorts of loss were searched. A form that has given off a by-product is assumed not to return, though on a hydroxylated oxide it might, by taking a neighbouring OH's proton.", "the_inhibitor's_fate": {"TiN(100)": {"note": "These leave out its decomposition, which has no calculated rate.", "r²SCAN+rVV10": ["stays unless it decomposes", "stays unless it decomposes", "stays unless it decomposes"], "rev-vdW-DF2": ["reacts too slowly to stay", "reacts too slowly to stay", "stays but may not fill its layer"], "optB88-vdW": ["stays unless it decomposes", "stays unless it decomposes", "stays unless it decomposes"]}, "SiO₂": {"r²SCAN+rVV10": ["reacts too slowly to stay", "reacts too slowly to stay", "reacts too slowly to stay"], "rev-vdW-DF2": ["reacts too slowly to stay", "reacts too slowly to stay", "reacts too slowly to stay"], "optB88-vdW": ["reacts too slowly to stay", "reacts too slowly to stay", "reacts too slowly to stay"], "HSE06-D3(BJ)": ["reacts too slowly to stay", "reacts too slowly to stay", "reacts too slowly to stay"], "ωB97M-V": ["reacts too slowly to stay", "reacts too slowly to stay", "reacts too slowly to stay"]}}, "log10_of_the_precursor's_uptake_on_TiN(100)_over_that_on_SiO₂": {"without the inhibitor": {"r²SCAN+rVV10": ["3.9 to 11.7", "3.2 to 13.5", "2.7 to 11.9"], "rev-vdW-DF2": ["-1.4 to 12.9", "-1.1 to 12.1", "-1.0 to 9.7"], "optB88-vdW": ["-1.4 to 10.0", "-1.1 to 10.5", "-1.0 to 8.7"], "spread": [5.3, 4.3, 3.7]}}, "at_250_C": {"the inhibitor": "By r²SCAN+rVV10, on TiN(100) the inhibitor stays unless it decomposes, and on SiO₂ it reacts too slowly to stay. On TiN(100) the layer's form lasts only if the H that it loses is carried off. On TiN(100) no rate is given for the layer's loss by heat or H₂. By rev-vdW-DF2, on TiN(100) it reacts too slowly to stay.", "without the inhibitor": "By r²SCAN+rVV10, on TiN(100) the precursor is taken up by reacting (Ru(chd)(CO)₃ → C₉H₇O₃Ru* + H*, by C–H scission, on the face's metal atoms), at about 10^2 s⁻¹, or at about 10^4 s⁻¹ if the product of another path (Ru(chd)(CO)₃ → Ru(chd)(CO)₂* + CO*), which can fall back, is used up at once. On TiN(100) part of that reaction's way has no calculated top, so the rate may be too high. On TiN(100) that holds only if the H that it loses doesn't return. On SiO₂ the precursor is taken up by reacting (Ru(chd)(CO)₃ → Ru(chd)(CO)₂* + CO), at about 10^-9 s⁻¹, or at very roughly 10^-1 s⁻¹ if the product of another path (O–H* + Ru(chd)(CO)₃ → O–Ru(CO)₃(chd·H)*), which can fall back, is used up at once. On SiO₂ that reaction may have an easier way than the one that is given, so the rate may be too low. Its calculated uptake is at least tenfold faster on TiN(100) by r²SCAN+rVV10, but left undecided between the two by rev-vdW-DF2 and optB88-vdW."}}, "run_times": {"about": "Measured hours of all the calculations that this pair draws on, most of which other records share. A card is a GPU.", "programs": ["dft", "dft", "PET-MAD-S 1.6.0", "dft-python", "simple-dftd3 1.7"], "r²SCAN+rVV10": {"core_hours": 2253.27, "card_hours": 0.89}, "rev-vdW-DF2": {"core_hours": 171.66}, "optB88-vdW": {"core_hours": 223.51}, "HSE06-D3(BJ)": {"core_hours": 1.01, "card_hours": 0.14}, "ωB97M-V": {"core_hours": 9.92, "card_hours": 0.26}, "searches, and other runs": {"core_hours": 637.14, "card_hours": 0.26}}}